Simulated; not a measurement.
{"formula": "Pb2Ti3O8", "space_group": "C2/m", "property": "point defect", "of": {"defect": "interstitial O"}, "method": {"name": "HSE06 supercell at one k-point, with the atoms held where r²SCAN+rVV10 left them after a search in PBEsol, and corrected for its size", "program": "VASP 6.6.1, with our DFT code for the band gap and the permittivities, and pydefect 0.10.1 for the correction", "known_error": "This sort of defect wasn't checked systematically, but donors' levels deeper than 0.1 eV were 0.3 eV from measured ones on average, and anion vacancies' 0.5 eV."}, "notes": ["Charges from +2 to −2 were calculated, in a supercell of 65 atoms whose images lie 9.7 Å apart. There, at one mean-value k-point, away from Γ, VASP relaxed 16 defect structures with PBEsol, and then, with r²SCAN+rVV10, the best at each charge that the defect held. A relaxation stops, often at its first step in the second functional, once it is predicted to gain under 4 meV more in the first or 8 meV in the second, and that gain is counted. One that runs out of steps may have up to 50 meV left. The size correction (after Kumagai and Oba) uses a static permittivity of 27 to 83 by axis.", "Only its likeliest places were calculated, so a lower one may have been missed. Only the nearest neighbours are listed, so longer bonds may be left out.", "In such a compound of Pb and Ti, HSE06's gap may be too wide as well as too narrow, and the levels' depths err with it.", "The remaining notes are on the crystal's structure and ground state.", "The gap in r²SCAN+rVV10 is typically 20 to 30% too narrow, by our tests."], "caution": "Some of these results are doubtful; see the notes after them.", "structure": {"cell": {"a": 12.214, "b": 5.999, "c": 5.133, "beta": 109.71}, "sites": [["Pb", "4i", 0.2933, 0, 0.8368], ["Ti", "2a", 0, 0, 0], ["Ti", "4h", 0, 0.2591, 0.5], ["O", "4i", 0.0874, 0, 0.3974], ["O", "4i", 0.4022, 0, 0.5365], ["O", "8j", 0.0905, 0.2273, 0.8908]], "relaxed_in": "r²SCAN+rVV10", "starting_structure": "a calculated one, made by putting other elements into a structure from the Materials Project or the Crystallography Open Database and relaxing it with the learned potential PET-OMat"}, "values": {"host_band_gap_eV": 2.81, "stable_charges": null, "transition_levels": [{"charges": "+2/0", "above_valence_band_eV": null, "below_conduction_band_eV": null}, {"charges": "0/-2", "above_valence_band_eV": 1.02, "below_conduction_band_eV": 1.8}]}, "ground_state": {"method": "r²SCAN+rVV10", "program": "our DFT code", "energy_above_hull_meV_per_atom": 39, "magnetic_order": "none"}, "notes_on_the_results": {"notes": ["VASP then ran HSE06 on six of the defect's structures and on the perfect cell, with the atoms held. Those are the states that were stable in r²SCAN or might become so, and the hybrid hasn't tested any other charge. The valence-band top is the perfect cell's highest level, moved by r²SCAN's step from its k-point to the true top, and the gap of 2.8 eV is HSE06's by our DFT code. These values leave out spin–orbit coupling, which narrows the ground state's gap by 0.06 eV.", "The study in r²SCAN has these doubts. At a charge of +2, but for the move of the valence-band top to HSE06's, holes are bound hardly more deeply than in the perfect crystal, if at all, and may lie on the host. So that charge isn't counted. Whether a charge more positive than 0 is stable isn't known, since that turns on an energy that this method can't give. The hybrid ran only on its structures, so a level beside a charge of +2 isn't settled here either.", "As the Fermi level rises through the gap, the defect's charge seems to go from +2 to 0, then −2. (+2/0) isn't settled, and came out 0.45 eV above the valence-band top and 2.36 eV below the conduction-band bottom. It takes more than one electron at once (negative U), and there the charge +1 lies 0.38 eV higher. (0/−2) lies 1.02 eV above the valence-band top and 1.80 eV below the conduction-band bottom. It takes more than one electron at once (negative U), and there the charge −1 lies 0.37 eV higher.", "Counting from the valence-band top, the study from r²SCAN+rVV10's energies, in the same gap, has (+2/0) at 0.31 eV; (0/−2) at 0.82 eV. Not all of that study's levels are settled.", "At a charge of −2, it has 1 Ti at 1.95 Å, 1 Pb at 2.28 Å and 1 O at 2.35 Å, and one O atom has moved 0.8 Å away from it. At a charge of 0, it has 1 O at 1.47 Å. At a charge of +2, it has 1 O at 1.46 Å, and one O atom has moved 0.8 Å off its site.", "At a charge of +1, HSE06 leaves a force of 1.3 eV/Å, net of any in the perfect cell, on an atom of a localised state that misses being stable by 0.38 eV, so that state might gain up to some tenths of an eV by relaxing."]}, "run_times": {"this_property": ["Our DFT code, r²SCAN single point, 2 runs (13 atoms): 8 s (60 k-points) and 14 s (240 k-points) on 4 vCPUs (Intel Xeon 6975P-C).", "Our DFT code, r²SCAN single point with band energies, 3 runs (13 atoms): from 10 s (60 k-points, bands at 10 k-points) to 32 s (60 k-points, bands at 116 k-points) on 4 vCPUs, summing to 56 s.", "Our DFT code, HSE06 single point (13 atoms, 60 k-points): 39 s on 16 vCPUs (AMD EPYC).", "Our DFT code, r²SCAN DFPT Γ-point phonons, permittivity and Born charges with their ground state (13 atoms, 84 k-points, further k-points of its own for the field's response): 1.9 min on 4 vCPUs (Intel Xeon Platinum 8488C).", "pydefect, finite-size charge corrections, 27 runs: 2 to 5 s each on 4 vCPUs (AMD EPYC), summing to 64 s.", "Its runs, timed or not, include those on the perfect crystal, and the semilocal search for the defect's structures."]}}